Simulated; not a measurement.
{"material": "amorphous Si₀.₇Zr₀.₃O₂ on monolayer MoS₂", "family": "amorphous insulators on monolayer channels", "design": {"channel": "MoS2", "host": "Si", "guest": "Zr", "share": 0.3, "nitrogen": 0}, "what": "one periodic stack of amorphous Si₀.₇Zr₀.₃O₂ and monolayer MoS₂, with two interfaces", "formula": "Mo12Zr12H8O84S24Si28", "method": "A stack is periodic, with one perfect trigonal prismatic sheet of 12 formula units between the two faces of a film of the insulator. The film was melted and quenched alone by the learned potential PET-MAD, with every mass set to 25 u, and four hydrogens on each face, which extra anions balance (two H₂O in an oxide). Restraints kept it within 21 Å, the anions apart, and each hydrogen on an anion near its face. That potential, with D3's dispersion, laid the sheet on the film and set the stack's height. Then r²SCAN+rVV10 relaxed its atoms for up to about eight steps at Γ, and r²SCAN at one other k-point lined up the sheet and the film's middle by the potentials at their atoms. The insulator's edges are medians over 6 cells of the glass alone, which PET-MAD quenched and r²SCAN relaxed. They are from PBE0 with 1/ε∞ of exact exchange, in one snapshot of PET-MAD's zero-point and 300 K vibrations. The sheet is cut from the 2H crystal, as r²SCAN+rVV10 relaxes that. Its edges are the free sheet's in HSE06, each moved as spin–orbit coupling moves r²SCAN's. The code is our DFT code, but for the crystal, the spin–orbit shifts and the glass's ε∞, which are VASP's.", "check_against_measurements": {"summary": "This method failed its check, against 20 barriers for holes by photoemission on MoS₂ and WS₂ of one or more layers. A change of insulator was 1.31 eV off (root mean square), where 0.5 was allowed and predicting no change gives 1.28. The values were 1.0 eV off, and the worst, one each of TiO₂ and ZnO, 2.5 eV. Three changes of channel on silica were 0.95 eV off, against 0.57. Six conduction edges by internal photoemission were from 0.4 eV too low to 1.4 eV too high. These figures are from before hydrogen was tethered to the anions in the melt. The channel's gap, which the barrier for electrons subtracts, is unchecked, as are the density, the permittivity and the bonds.", "properties": {}}, "caveats": ["The barriers rest on the dipoles of the film's faces, which the potential and the assumed amount of hydrogen set, and the standard errors leave that out. The potential feels no long-range field, and nothing keeps a film unpolarised. So a stack's barriers are for the film's middle, between faces whose own can differ by 2 eV. An insulator that is grown on a sheet may meet it quite differently, and its screening of the sheet's gap isn't included.", "A stack has a gap if r²SCAN gives it over 0.3 eV at its one k-point. The others are averaged in, and the mean is unsound if they are the majority.", "By our own rule, a cell is partly crystallised if its cations' strongest Bragg peak is over half a perfect crystal's. Glassy ones have 0.15 to 0.4 of it, and some lie between.", "The hybrid's gaps of these glasses can miss those of real films by about 2 eV either way. Silica's is 9.9 eV against a measured 8.9 (Afanas'ev and Stesmans, 2000).", "The quick quench leaves defects in some films, such as molecules of water, or silicon with under four anions."], "against_photoemission": "This very pair wasn't compared. In the check's SiO₂ on monolayer MoS₂, the insulator's conduction edge over the channel's valence edge is 1.41 eV above one group's measured value. In the check's SiO₂ on multilayer MoS₂, the insulator's conduction edge over the channel's valence edge is 0.97 eV above one group's measured value. This design may miss by another amount.", "this_stack": {"electron_barrier_ev": 2.424, "hole_barrier_ev": 3.676, "r2scan_gap_at_one_k_point_ev": 2.134}, "mean_of_all_stacks": {"electron_barrier_ev": 2.705, "hole_barrier_ev": 3.397, "percent_with_a_gap": 100.0}, "partly_crystallised": false, "strongest_bragg_peak_of_the_cations": 0.16, "closest_pair_across_without_hydrogen": {"atoms": "S–O", "angstrom": 3.05}, "hydrogens_on_no_anion": 0, "oxygens_with_two_or_more_hydrogens": 0, "silicons_with_under_four_anions": 0, "quench_ps": 14.1, "structure_from_learned_potential": {"lattice_angstrom": [[11.0, 0.0, 0.0], [-5.5, 9.526, 0.0], [0.0, 0.0, 28.36]], "sites_fractional": [["Mo", 0.1657, 0.672, 0.0474], ["S", 0.8336, 0.3389, 0.9927], ["S", 0.8322, 0.3397, 0.1023], ["Mo", 0.3322, 0.0058, 0.0474], ["S", 0.9998, 0.6732, 0.9926], ["S", 0.9996, 0.6727, 0.102], ["Mo", 0.1651, 0.1719, 0.0478], ["S", 0.8337, 0.8405, 0.9927], ["S", 0.8324, 0.8393, 0.1024], ["Mo", 0.3325, 0.5069, 0.0478], ["S", 0.9995, 0.1728, 0.993], ["S", 0.9991, 0.1724, 0.1027], ["Mo", 0.4998, 0.8397, 0.0472], ["S", 0.1649, 0.5039, 0.9932], ["S", 0.1657, 0.5062, 0.1027], ["Mo", 0.4991, 0.3387, 0.0473], ["S", 0.1651, 0.0055, 0.9929], ["S", 0.1659, 0.0056, 0.1024], ["Mo", 0.6659, 0.6737, 0.0472], ["S", 0.3321, 0.3401, 0.9934], ["S", 0.3333, 0.3399, 0.1024], ["Mo", 0.8332, 0.0063, 0.0477], ["S", 0.4986, 0.6726, 0.9925], ["S", 0.4994, 0.6746, 0.102], ["Mo", 0.666, 0.1722, 0.0474], ["S", 0.3328, 0.8396, 0.9929], ["S", 0.333, 0.8395, 0.102], ["Mo", 0.8334, 0.5061, 0.0471], ["S", 0.499, 0.1722, 0.9925], ["S", 0.4989, 0.1723, 0.1021], ["Mo", 0.9992, 0.8391, 0.0476], ["S", 0.666, 0.5059, 0.9924], ["S", 0.6661, 0.5065, 0.1011], ["Mo", 0.9992, 0.3384, 0.048], ["S", 0.6673, 0.0064, 0.9927], ["S", 0.666, 0.006, 0.1021], ["Zr", 0.2314, 0.254, 0.3694], ["Zr", 0.7001, 0.3355, 0.505], ["Si", 0.5505, 0.4261, 0.7078], ["Zr", 0.6317, 0.0199, 0.6671], ["O", 0.2744, 0.1239, 0.3322], ["O", 0.4422, 0.1353, 0.4158], ["O", 0.2274, 0.9382, 0.7359], ["O", 0.6793, 0.8156, 0.2539], ["Si", 0.5469, 0.2606, 0.6204], ["Si", 0.8564, 0.5716, 0.7171], ["Si", 0.5803, 0.2059, 0.7702], ["O", 0.4678, 0.2745, 0.496], ["O", 0.1068, 0.1785, 0.6544], ["Si", 0.4271, 0.9851, 0.4056], ["O", 0.418, 0.606, 0.2653], ["O", 0.6576, 0.3763, 0.4366], ["O", 0.9045, 0.3935, 0.5498], ["Zr", 0.9986, 0.5093, 0.6117], ["Si", 0.6964, 0.9162, 0.566], ["O", 0.6291, 0.9225, 0.5155], ["O", 0.5984, 0.35, 0.2038], ["O", 0.6268, 0.5952, 0.5894], ["O", 0.0719, 0.1802, 0.8497], ["Zr", 0.2814, 0.1459, 0.5325], ["O", 0.2813, 0.1805, 0.8948], ["O", 0.8914, 0.4955, 0.6748], ["O", 0.9299, 0.0026, 0.455], ["O", 0.9336, 0.5124, 0.8467], ["O", 0.302, 0.6038, 0.7064], ["O", 0.7973, 0.1175, 0.4094], ["Zr", 0.1946, 0.38, 0.6601], ["O", 0.5279, 0.307, 0.7452], ["O", 0.5035, 0.3504, 0.656], ["O", 0.966, 0.7318, 0.7279], ["O", 0.654, 0.3764, 0.5788], ["Si", 0.6892, 0.9926, 0.3752], ["O", 0.3936, 0.3424, 0.4131], ["Zr", 0.0934, 0.6622, 0.327], ["O", 0.6944, 0.6279, 0.4106], ["O", 0.2626, 0.4007, 0.3257], ["O", 0.6522, 0.8458, 0.4], ["O", 0.8828, 0.924, 0.6477], ["O", 0.7687, 0.7743, 0.3342], ["O", 0.7261, 0.0351, 0.6051], ["Si", 0.3563, 0.5689, 0.3195], ["O", 0.7569, 0.0045, 0.3231], ["O", 0.3874, 0.9166, 0.5451], ["O", 0.4125, 0.5619, 0.6379], ["O", 0.2699, 0.5567, 0.8035], ["Si", 0.6649, 0.5144, 0.2154], ["O", 0.3371, 0.341, 0.8173], ["O", 0.6072, 0.1357, 0.5065], ["Si", 0.7298, 0.5484, 0.568], ["O", 0.5574, 0.7849, 0.5904], ["O", 0.9002, 0.4444, 0.4661], ["O", 0.4374, 0.9143, 0.4543], ["O", 0.1086, 0.8824, 0.6533], ["O", 0.2214, 0.827, 0.8177], ["Si", 0.8348, 0.3898, 0.8116], ["O", 0.1594, 0.6913, 0.6055], ["O", 0.162, 0.4421, 0.5926], ["O", 0.1859, 0.0497, 0.4746], ["O", 0.0744, 0.2393, 0.4086], ["O", 0.9969, 0.5571, 0.2725], ["O", 0.3967, 0.5464, 0.5436], ["O", 0.2147, 0.2795, 0.5402], ["Si", 0.6487, 0.7104, 0.3755], ["Zr", 0.9046, 0.3202, 0.7243], ["Si", 0.793, 0.895, 0.2965], ["O", 0.932, 0.2287, 0.4868], ["O", 0.7075, 0.5594, 0.7052], ["O", 0.7491, 0.5493, 0.5122], ["O", 0.8233, 0.8841, 0.5568], ["Si", 0.2785, 0.9742, 0.7903], ["Si", 0.4863, 0.2864, 0.4377], ["O", 0.8215, 0.4577, 0.7595], ["Si", 0.2255, 0.1954, 0.8428], ["O", 0.4932, 0.6198, 0.3532], ["O", 0.0152, 0.3769, 0.6595], ["O", 0.151, 0.473, 0.5029], ["Zr", 0.1444, 0.6299, 0.8333], ["O", 0.4481, 0.0607, 0.7872], ["O", 0.2747, 0.898, 0.3789], ["Si", 0.9659, 0.0567, 0.6825], ["O", 0.5748, 0.8039, 0.6924], ["Si", 0.9815, 0.3895, 0.4997], ["O", 0.0749, 0.5471, 0.7538], ["Si", 0.5725, 0.6489, 0.2473], ["O", 0.9758, 0.7866, 0.4577], ["Si", 0.9351, 0.1469, 0.4392], ["Si", 0.462, 0.6436, 0.6916], ["O", 0.5852, 0.5971, 0.1931], ["Zr", 0.2874, 0.9021, 0.6063], ["Si", 0.0815, 0.888, 0.7097], ["Si", 0.0418, 0.9498, 0.4461], ["O", 0.6383, 0.2022, 0.6433], ["O", 0.1337, 0.3544, 0.732], ["O", 0.8811, 0.6377, 0.594], ["Zr", 0.8454, 0.5943, 0.4329], ["O", 0.4292, 0.9334, 0.6528], ["O", 0.0874, 0.9854, 0.3901], ["O", 0.8323, 0.5909, 0.2019], ["O", 0.2166, 0.0652, 0.8131], ["O", 0.9064, 0.2983, 0.7946], ["O", 0.6358, 0.5505, 0.2691], ["O", 0.4039, 0.1487, 0.5931], ["O", 0.9514, 0.9736, 0.2767], ["O", 0.6765, 0.1745, 0.7326], ["O", 0.5479, 0.0019, 0.3696], ["O", 0.2146, 0.6479, 0.8969], ["O", 0.8625, 0.1159, 0.6992], ["O", 0.9582, 0.5999, 0.3793], ["Si", 0.2022, 0.5165, 0.7519], ["Zr", 0.9569, 0.857, 0.5976], ["Si", 0.4969, 0.6221, 0.5879], ["O", 0.263, 0.64, 0.331], ["O", 0.0258, 0.9966, 0.7232], ["Si", 0.1891, 0.9664, 0.3514], ["O", 0.106, 0.8488, 0.312], ["O", 0.668, 0.2826, 0.8188], ["O", 0.4623, 0.5077, 0.7176], ["O", 0.1448, 0.9614, 0.5668], ["Si", 0.51, 0.9657, 0.506], ["Si", 0.2304, 0.4331, 0.5431], ["H", 0.005, 0.9267, 0.283], ["H", 0.6589, 0.3216, 0.1891], ["H", 0.9392, 0.5573, 0.2468], ["H", 0.8796, 0.6914, 0.1987], ["H", 0.0291, 0.2062, 0.825], ["H", 0.3282, 0.2666, 0.9123], ["H", 0.3208, 0.4199, 0.8181], ["H", 0.2838, 0.7199, 0.9166]]}, "structure_after_r2scan": {"lattice_angstrom": [[11.0, 0.0, 0.0], [-5.5, 9.526, 0.0], [0.0, 0.0, 28.36]], "sites_fractional": [["Mo", 0.1632, 0.6644, 0.0478], ["S", 0.8308, 0.3314, 0.9924], ["S", 0.8294, 0.3319, 0.1027], ["Mo", 0.3297, 0.9987, 0.0476], ["S", 0.9975, 0.6654, 0.9924], ["S", 0.9964, 0.6647, 0.1025], ["Mo", 0.163, 0.1647, 0.048], ["S", 0.8303, 0.832, 0.9926], ["S", 0.8295, 0.8309, 0.1028], ["Mo", 0.33, 0.4992, 0.0481], ["S", 0.997, 0.1652, 0.9928], ["S", 0.9965, 0.1645, 0.1031], ["Mo", 0.4973, 0.8322, 0.0474], ["S", 0.1626, 0.497, 0.9931], ["S", 0.1633, 0.4984, 0.1032], ["Mo", 0.4967, 0.3314, 0.0473], ["S", 0.1629, 0.9984, 0.9927], ["S", 0.1632, 0.9981, 0.1029], ["Mo", 0.663, 0.6652, 0.0474], ["S", 0.3294, 0.3327, 0.9933], ["S", 0.3308, 0.3321, 0.1029], ["Mo", 0.8304, 0.9984, 0.0478], ["S", 0.496, 0.6649, 0.9924], ["S", 0.497, 0.6666, 0.1025], ["Mo", 0.6635, 0.1651, 0.0474], ["S", 0.3301, 0.832, 0.9929], ["S", 0.3304, 0.8319, 0.1026], ["Mo", 0.8303, 0.4982, 0.0472], ["S", 0.4965, 0.1647, 0.9923], ["S", 0.4969, 0.1651, 0.1025], ["Mo", 0.9967, 0.8318, 0.0477], ["S", 0.6634, 0.4984, 0.9922], ["S", 0.6632, 0.4979, 0.1016], ["Mo", 0.9966, 0.3313, 0.0481], ["S", 0.6643, 0.9988, 0.9925], ["S", 0.6635, 0.9987, 0.1026], ["Zr", 0.2346, 0.2578, 0.3683], ["Zr", 0.702, 0.3374, 0.5048], ["Si", 0.5527, 0.4303, 0.7074], ["Zr", 0.6348, 0.0246, 0.6665], ["O", 0.2785, 0.126, 0.3329], ["O", 0.4439, 0.1383, 0.4172], ["O", 0.2301, 0.9445, 0.7351], ["O", 0.6942, 0.8177, 0.2537], ["Si", 0.5491, 0.265, 0.6202], ["Si", 0.859, 0.5758, 0.7167], ["Si", 0.5825, 0.2097, 0.7696], ["O", 0.4707, 0.28, 0.4961], ["O", 0.1061, 0.1813, 0.6536], ["Si", 0.428, 0.9882, 0.4062], ["O", 0.429, 0.62, 0.2671], ["O", 0.6598, 0.3793, 0.4365], ["O", 0.9063, 0.3966, 0.5489], ["Zr", 0.0001, 0.5121, 0.6113], ["Si", 0.7005, 0.9227, 0.5658], ["O", 0.6293, 0.9244, 0.5156], ["O", 0.5559, 0.3278, 0.2112], ["O", 0.627, 0.5982, 0.5879], ["O", 0.077, 0.1883, 0.8486], ["Zr", 0.2838, 0.1497, 0.532], ["O", 0.2853, 0.1859, 0.8935], ["O", 0.8933, 0.4995, 0.6743], ["O", 0.9309, 0.0049, 0.4542], ["O", 0.9361, 0.5172, 0.846], ["O", 0.3034, 0.6055, 0.7061], ["O", 0.8009, 0.1233, 0.4088], ["Zr", 0.1966, 0.3835, 0.6596], ["O", 0.5298, 0.3105, 0.7445], ["O", 0.5057, 0.3553, 0.6555], ["O", 0.9684, 0.7363, 0.7274], ["O", 0.6566, 0.3806, 0.5787], ["Si", 0.6901, 0.9968, 0.3756], ["O", 0.3958, 0.3461, 0.4124], ["Zr", 0.0934, 0.6625, 0.3265], ["O", 0.6951, 0.6324, 0.4128], ["O", 0.2692, 0.4061, 0.3245], ["O", 0.6544, 0.8517, 0.4014], ["O", 0.8819, 0.9256, 0.6475], ["O", 0.769, 0.7766, 0.336], ["O", 0.7307, 0.0435, 0.6041], ["Si", 0.3616, 0.5756, 0.3202], ["O", 0.7535, 0.0044, 0.3232], ["O", 0.3886, 0.9191, 0.5456], ["O", 0.4146, 0.5666, 0.6375], ["O", 0.2705, 0.5589, 0.803], ["Si", 0.6472, 0.4948, 0.2184], ["O", 0.3391, 0.3432, 0.8142], ["O", 0.6075, 0.1377, 0.5064], ["Si", 0.7317, 0.5522, 0.5674], ["O", 0.5637, 0.792, 0.5915], ["O", 0.9015, 0.4456, 0.4651], ["O", 0.4368, 0.9154, 0.4547], ["O", 0.1105, 0.8889, 0.653], ["O", 0.224, 0.8297, 0.8162], ["Si", 0.8375, 0.3942, 0.8111], ["O", 0.1604, 0.6948, 0.606], ["O", 0.1632, 0.4462, 0.5922], ["O", 0.1876, 0.0552, 0.4738], ["O", 0.0779, 0.2425, 0.4081], ["O", 0.9962, 0.553, 0.2731], ["O", 0.3985, 0.5566, 0.5433], ["O", 0.2213, 0.2869, 0.5401], ["Si", 0.6498, 0.7152, 0.3775], ["Zr", 0.9058, 0.3248, 0.7236], ["Si", 0.7974, 0.8987, 0.2982], ["O", 0.9358, 0.2313, 0.4866], ["O", 0.7099, 0.5631, 0.7045], ["O", 0.7521, 0.5513, 0.5117], ["O", 0.8277, 0.8909, 0.5564], ["Si", 0.2811, 0.9781, 0.7896], ["Si", 0.4884, 0.2908, 0.4377], ["O", 0.8238, 0.4621, 0.7591], ["Si", 0.2293, 0.2004, 0.8418], ["O", 0.4934, 0.6246, 0.3559], ["O", 0.0171, 0.3805, 0.6591], ["O", 0.153, 0.477, 0.5022], ["Zr", 0.1475, 0.6334, 0.8335], ["O", 0.4508, 0.0639, 0.7864], ["O", 0.2759, 0.9012, 0.3799], ["Si", 0.9659, 0.0595, 0.6818], ["O", 0.5762, 0.8083, 0.6919], ["Si", 0.9833, 0.3921, 0.499], ["O", 0.0756, 0.5485, 0.7521], ["Si", 0.5804, 0.6521, 0.2485], ["O", 0.9789, 0.7902, 0.4587], ["Si", 0.9378, 0.1499, 0.4386], ["Si", 0.4639, 0.6474, 0.6913], ["O", 0.5871, 0.5942, 0.195], ["Zr", 0.2883, 0.9052, 0.6067], ["Si", 0.0831, 0.8929, 0.7094], ["Si", 0.0433, 0.9523, 0.4457], ["O", 0.6406, 0.2067, 0.6431], ["O", 0.1354, 0.3565, 0.7312], ["O", 0.8823, 0.6418, 0.5937], ["Zr", 0.8471, 0.5983, 0.4334], ["O", 0.4317, 0.9381, 0.6527], ["O", 0.0858, 0.9833, 0.3893], ["O", 0.8096, 0.5446, 0.2038], ["O", 0.2201, 0.0689, 0.8128], ["O", 0.9094, 0.3032, 0.7937], ["O", 0.6312, 0.5452, 0.2718], ["O", 0.4063, 0.1531, 0.5929], ["O", 0.9606, 0.9881, 0.2834], ["O", 0.6792, 0.1793, 0.732], ["O", 0.5493, 0.0068, 0.3702], ["O", 0.2185, 0.6535, 0.8962], ["O", 0.8634, 0.1198, 0.6983], ["O", 0.9604, 0.607, 0.3794], ["Si", 0.2028, 0.5177, 0.7514], ["Zr", 0.9594, 0.8616, 0.5972], ["Si", 0.4996, 0.6288, 0.5877], ["O", 0.2652, 0.6437, 0.3316], ["O", 0.0262, 0.0004, 0.7229], ["Si", 0.1905, 0.9672, 0.3513], ["O", 0.1106, 0.8505, 0.3112], ["O", 0.6707, 0.2863, 0.818], ["O", 0.4654, 0.5125, 0.7173], ["O", 0.1476, 0.9655, 0.5665], ["Si", 0.5102, 0.9675, 0.5063], ["Si", 0.2333, 0.4392, 0.5428], ["H", 0.0099, 0.9357, 0.2814], ["H", 0.5908, 0.2838, 0.1902], ["H", 0.9278, 0.533, 0.2484], ["H", 0.8649, 0.6355, 0.1894], ["H", 0.0341, 0.2138, 0.8238], ["H", 0.3081, 0.2607, 0.9156], ["H", 0.328, 0.4249, 0.8173], ["H", 0.2783, 0.7201, 0.9195]]}, "definitions": "The barrier for holes is the channel's valence edge less the insulator's, and that for electrons is the insulator's conduction edge less the channel's. By our own rule, the glass's valence edge passes over one filled level for every 20 anions, which in oxides usually puts it 0.2 to 0.7 eV under the highest, and with nitrogen can put it further. Its conduction edge passes over up to as many empty levels that are spread over fewer than ten atoms.", "run_times": ["r²SCAN and HSE06 on the channel in our DFT code, 2 runs (3 to 12 atoms): 8 to 30 s each on 16 vCPUs (AMD EPYC, Intel Xeon).", "melt, quench and vibrations of the glass with PET-MAD, 6 runs (111 atoms): 1,100 to 2,789 s each on 4 vCPUs (AMD EPYC, Intel Xeon).", "r²SCAN relaxation of the glass in our DFT code, 6 runs (111 atoms): 137 to 367 s each on 16 vCPUs (AMD EPYC, Intel Xeon).", "levels of the glass in our DFT code, once with HSE06 and twice with dielectric-dependent PBE0, 6 runs (111 atoms): 236 to 490 s each on 16 vCPUs (AMD EPYC, Intel Xeon).", "melt and quench of the film with PET-MAD, 16 runs (132 atoms): 725 to 1,643 s each on 4 vCPUs (AMD EPYC, Intel Xeon).", "relaxation of the sheet on the film with PET-MAD and D3, 16 runs (168 atoms): 582 to 965 s each on 4 vCPUs (AMD EPYC).", "r²SCAN+rVV10 relaxation of the stack in our DFT code, 16 runs (168 atoms): 53 to 144 s each on 16 vCPUs (AMD EPYC, Intel Xeon)."]}